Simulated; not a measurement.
{"formula": "Mg5Au6Sn", "space_group": "Cmmm", "property": "optical response and colour of a metal", "method": {"name": "r²SCAN", "program": "dft", "known_error": "In our tests on 21 metals, its reflectance near 633 nm missed the measured one by 4 percentage points in the median, but by 19 to 28 in copper, TiN and AuAl₂, and in an earlier test by 38 in VN."}, "notes": ["The spectrum is that of independent particles, without local fields or spin–orbit coupling. The free electrons' damping isn't calculated, but taken as 0.1 eV. The transitions between bands are smeared by 0.1 eV, and their lifetimes, which would smooth peaks and dips, are left out.", "A reflectance is a flat surface's at normal incidence, and the colour is that of its mirror reflection in daylight. They and ε are means over polarisations. The film is free-standing and has that mean ε, and the sunlight is AM1.5G. The sphere is far smaller than the wavelength, and a value for a range is a mean over photon energy.", "r²SCAN puts the filled d bands of Au too high, so any transitions from them begin too low, in a true metal by some tenths of an eV.", "The lowest plasmon is taken as the first energy at which ε₁ rises through zero with an ε₂ under 2, or under 5 if that zero is sharp."], "values": {"unscreened_plasma_energy_of_free_electrons_eV": 6.48, "least_unscreened_plasma_energy_over_polarisations_eV": 5.88, "polarisation_of_plasmon_and_onset": "along a", "lowest_plasmon_eV": null, "interband_onset_eV": null, "reflectance_percent": {"450 nm": 81, "550 nm": 81, "633 nm": 82, "650 nm": 82}, "permittivity_at_633_nm": {"ε1": -27, "ε2": 18}, "interband_ε2": {"0.5 eV": 119, "0.75 eV": 87, "1 eV": 69, "1.25 eV": 40, "1.5 eV": 29, "2 eV": 17, "3 eV": 5.2, "5 eV": 3.1}, "plasmonic_quality_−ε1/ε2_at_633_nm": 1.5, "colour_CIELAB": {"L*": 92, "a*": 0, "b*": 0, "C*": 0}, "sunlight_absorbed_by_an_opaque_piece_percent": 18, "daylight_through_a_10_nm_film_percent": 20, "width_of_hyperbolic_range_eV": 0.0, "absorption_of_a_small_sphere_in_water_um2_per_um3": {"400 to 700 nm": 9.4, "700 to 1350 nm": 2.0}, "mean_interband_ε2_from_800_to_2500_nm": 64}, "structure": {"cell": {"a": 4.627, "b": 13.988, "c": 6.708}, "sites": [["Mg", "2a", 0, 0, 0], ["Mg", "4i", 0, 0.3328, 0], ["Mg", "4j", 0, 0.3349, 0.5], ["Au", "4l", 0, 0.5, 0.2314], ["Au", "8n", 0, 0.1736, 0.2462], ["Sn", "2d", 0, 0, 0.5]], "relaxed_in": "r²SCAN", "starting_structure": "a calculated one from the Alexandria database"}, "ground_state": {"method": "r²SCAN", "program": "dft", "energy_above_hull_meV_per_atom": 36, "magnetic_order": "none"}, "notes_on_the_results": {"notes": ["The free electrons' plasma energy is 6.48 eV (6.8 along a, 5.9 along b and 6.8 along c). The plasmon is given for light polarised along a, where the crystal conducts best. That polarisation's ε₁ first rises through zero at 8.02 eV, but with an ε₂ of 2.2 that is too damped to count as a plasmon. With such a loss a zero counts only if its width is under a fifth of its energy, and this one's width is more than that energy. That polarisation has no plasmon up to 21 eV.", "Up to 8 eV, the mean ε₂ of the transitions between bands has a local peak of 3.4 at 5.6 eV. For light polarised along a, the ε₂ of the transitions between bands is already over 1 at 0.3 eV, the lowest energy that is looked at, so no onset is given.", "Between 0.5 and 5 eV, a small sphere of it in water absorbs with its most prominent peak at 4.43 eV, where its cross-section for each volume is 178 μm² per μm³ and ε is −3.0 + 2.5i. The sphere's plasmon needs ε₁ near −3.5 and a small ε₂."]}, "run_times": {"this_property": ["r²SCAN single point with independent-particle optics (12 atoms, 320 k-points, 80-point k-mesh for the optics, 156 bands, k·p interpolation between the k-points): 2.7 min on 4 vCPUs (Intel Xeon)."]}}